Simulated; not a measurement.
{"formula": "Cs3GaF7", "space_group": "P4/mbm", "property": "relaxed structure and formation energy", "method": {"name": "r²SCAN", "program": "dft", "known_error": "On oxides and halides in our tests, it missed measured formation enthalpies by 0.07 eV per atom and volumes by 1% on average. Its competing phases and elements may have used any of our builds. Put on one zero, their energies agreed within 0.13 meV per atom in nine of ten, but about one magnetic run in fifty ended in another state."}, "notes": ["A learned potential took the relaxation's first steps, and DFT finished it. No distortion of lower symmetry was looked for, except any that an order of spins or orbitals brings, so the crystal may be unstable against one.", "The hull is built from a list of measured and predicted phases of these elements, in the same method. Most of those were relaxed by a learned potential and then loosely by DFT, which in a few left the potential's cell as it was.", "The states at the Fermi level are averaged over about 0.1 eV.", "A label such as Cs1 counts that element's sites, in the structure's order.", "The formation energy is relative to bcc Cs, α-Ga and F₂ molecules.", "Our list of phases has no other structure of this formula, so none was compared.", "r²SCAN can give a metal moments that are too large, or that the real one lacks, and can choose the wrong order."], "caution": "Some of these results are doubtful; see the notes after them.", "values": {"formation_energy_eV_per_atom": -2.727, "energy_above_hull_meV_per_atom": 58, "cohesive_energy_eV_per_atom": 3.73, "band_gap_eV": 0.0, "states_at_fermi_level_per_eV_per_atom": 0.88, "unenhanced_sommerfeld_coefficient_mJ_per_K2_per_mol_of_atoms": 2.07, "density_g_per_cm3": 4.59, "volume_Å3_per_atom": 19.78, "magnetic_order": "ferromagnetic", "kind_of_order_is_decided_in_this_method": false, "net_moment_μB_per_formula_unit": 1.0, "dimensions_of_bonding": 3, "is_polar": false, "nearest_neighbours_Å": {"Ga–F": 1.88, "Cs–F": 2.98}, "neighbours": {"Cs1": "14 F (4 at 3.12, 2 at 3.16 and 8 at 3.62 Å)", "Cs2": "10 F at 2.98 to 3.18 Å", "Ga": "6 F (2 at 1.88 and 4 at 1.90 Å) [GaF₆ octahedron]", "F1": "6 Cs (4 at 3.03 and 2 at 3.16 Å)", "F2": "1 Ga at 1.88 Å and 4 Cs (2 at 3.12 and 2 at 3.18 Å)", "F3": "1 Ga at 1.90 Å and 5 Cs (1 at 2.98, 2 at 3.10 and 2 at 3.62 Å)"}, "shortest_distances_of_other_pairs_Å": {"Cs–Ga": 3.83}, "lowest_mixture_of_other_formulas": [{"formula": "Cs3GaF6", "space_group": "I4/m", "share_of_atoms": 0.455, "formation_energy_eV_per_atom": -3.05, "structure_is_by_analogy": true}, {"formula": "Cs2GaF5", "space_group": "P4/mmm", "share_of_atoms": 0.364, "formation_energy_eV_per_atom": -3.054, "structure_is_from": "OQMD"}, {"formula": "CsF3", "space_group": "R-3m", "share_of_atoms": 0.182, "formation_energy_eV_per_atom": -1.58, "structure_is_from": "our own calculations"}], "energy_above_that_mixture_meV_per_atom": 58}, "structure": {"cell": {"a": 8.293, "c": 6.326}, "sites": [["Cs", "2a", 0, 0, 0], ["Cs", "4h", 0.1842, 0.6842, 0.5], ["Ga", "2d", 0, 0.5, 0], ["F", "2b", 0, 0, 0.5], ["F", "4g", 0.1602, 0.6602, 0], ["F", "8k", 0.3878, 0.8878, 0.217]], "relaxed_in": "r²SCAN", "before_relaxation": {"source": "a calculated one from the Alexandria database", "space_group": "P4/mbm", "cell": {"a": 8.551, "c": 6.375}, "sites": [["Cs", "2a", 0, 0, 0], ["Cs", "4h", 0.1869, 0.6869, 0.5], ["Ga", "2d", 0, 0.5, 0], ["F", "2b", 0, 0, 0.5], ["F", "4g", 0.158, 0.658, 0], ["F", "8k", 0.3896, 0.8896, 0.2189]]}}, "notes_on_the_results": {"notes": ["The relaxed crystal is itself among the listed phases, one from Alexandria.", "The magnetic order is undecided, since the lowest states are too close to rank with confidence.", "A distortion to a lower symmetry strains the crystal by up to 1.2% and shifts atoms by up to 0.02 Å, which is averaged out in the structure that is given.", "Its Fermi level lies about 0.2 eV below a gap of about 7.3 eV, with 2 holes between them for every 22 atoms. The crystal's carriers and moments are those of holes in its anions' p bands. A functional without exact exchange spreads such holes too far, and so can a hybrid on the same symmetric structure. A real crystal would probably trap them, on single anions or in bonds between two, and not be a magnetic metal."]}, "run_times": {"relaxation_and_ground_state": ["The learned potential PET-MAD, first guess at the structure, which DFT may not use (22 atoms): 11 s on 4 vCPUs (AMD EPYC).", "r²SCAN single point, 3 runs (22 atoms): from 9 s (72 k-points, light settings) to 16 s (64 k-points, spin-polarised, light settings) on 4 vCPUs (AMD EPYC), summing to 36 s.", "r²SCAN single point, 13 runs (spin-polarised): from 10 s (44 atoms, 36 k-points, light settings) to 43 s (44 atoms, 108 k-points) on 16 vCPUs, summing to 4.7 min.", "r²SCAN relaxation, 2 runs (spin-polarised): 12 s (22 atoms, 96 k-points, 6 steps) and 33 s (44 atoms, 54 k-points, 5 steps) on 16 vCPUs (AMD EPYC).", "r²SCAN single point (22 atoms, 72 k-points, spin-polarised, light settings): 20 s on 16 vCPUs (AMD EPYC).", "r²SCAN single point with band energies, 2 runs (22 atoms, 200 k-points, spin-polarised): 30 s (bands at 8 k-points) and 34 s (bands at 100 k-points) on 16 vCPUs (AMD EPYC).", "Together these used 1.9 vCPU-hours."]}}